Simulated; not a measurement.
{"conductor": "CuAl2 (θ phase)", "boundary": "(211) twin boundary", "disorientation_deg": 68, "guest": "Zn in place of Al", "series": ["The resistance that guests add to the (211) twin boundary of CuAl2 (θ phase)", "The resistance that Zn adds to conductors' grain boundaries"], "method": "Landauer transmission at zero bias between two semi-infinite perfect crystals, from plane-wave PAW DFT in our DFT code, in r²SCAN, PBEsol and LAK (the meta-GGA of Lebeda, Aschebrock and Kümmel), all on one structure. The junction's potential comes from a slab of 120 atoms, with about 15 Å or more of each crystal, k-points that span 38 Å or more, a Gaussian smearing of 0.1 eV and no search for lower electronic states. Each crystal's potential comes from a bulk run of its own. The plane waves fade out smoothly around 450 eV in r²SCAN, 360 eV in PBEsol and 570 eV in LAK. The conductance per area, G, is averaged over the electrons' energies at 300 K, with the atoms at rest, and is summed over 1,270 inequivalent k-points in r²SCAN, which the program refined. With G₁ and G₂ the perfect crystals' ballistic conductances, the specific resistance is 1/G − (1/G₁ + 1/G₂)/2, a formula that takes the arriving electrons' directions to be randomised. 1 fΩ m² is 10⁻¹⁵ Ω m². Those sizes and methods are of the cell with 2.71 guests per nm². The clean boundary has the same cutoffs, in its own repeat.", "structure_found_by": "The clean boundary is flat, ordered and at 0 K. 873 trials on interatomic potentials, ranked by the learned potential PET-MAD, proposed its forms, at the crystal's own composition. r²SCAN relaxed the best in a periodic bicrystal, whose boundaries are about 14 Å apart, and this is the lowest that ended soundly, or the simplest that ties with it. It was then set between two perfect crystals at r²SCAN's lattice, which were held at the offset of that bicrystal's grains, and r²SCAN relaxed the 19 Å between them again, in a slab with about 7 Å or more of each. At 1.36 guests per nm², a learned potential proposed the guest's sites, r²SCAN relaxed 10 of them, and the lowest sound one was taken. Each denser cell starts from that site in a smaller repeat, with no new search, so it needn't be the lowest form at its coverage, and whether it would form wasn't calculated. Every cell was relaxed as a bicrystal with guests at one of its two boundaries, whose grains could part and slide, and then between perfect crystals as the clean one was. The guests are an ordered array, and not a random one. The dilute guest had no moment over 0.1 μB, so no cell has spin.", "tests": "On 15 ordered grain boundaries in 11 conductors, 25 Å of each crystal in the slab changed the resistance by at most 0.5%. Relaxing a region about 10 Å thicker around each of those boundaries changed its resistance by at most 2%. As a second code, SIESTA with TBtrans repeated 200 of our smaller ordered boundaries in PBEsol, on the same structures and by the same formula. Of those, 95 had a guest, and 183 were drawn at random. It gave no result on 2 more. Our DFT code's whole resistance differed from SIESTA's by a median 1.3%, and by at most 20%. In seven null tests, in which the guest was the host's own atom in a shaken supercell, the resistance came within 1.5% of the clean boundary's, and our margin for a real change is twice that. Without the refined run, what the guests add in the main method moved by a median 0.2% of the clean boundary's resistance, and by at most 3%, in 51 cells of 19 cases. A null test at copper's coherent twin was then 3.6% off, so without that run the margin is 7% at a boundary that reflects under a tenth.", "lab_check": "We found no usable measurement of what a known amount of an impurity adds to a boundary's resistance. On elemental metals' clean boundaries this method missed its lab check, as in earlier studies, since real polycrystals resisted up to several times as much.", "doubts": ["Some of these results are doubtful; see the notes after them."], "the_dilute_site": {"about": "In r²SCAN, PBEsol and RPBE, on r²SCAN's structures, scaled to each method's lattice, at a fixed length and at 0 K. A negative energy favours the boundary over the guest's lowest such site in the bulk. In 20 tests, twice the area moved such an energy by about 0.04 eV on average (3 to 6% of the mean size), and by 0.2 eV at most. The lab check above isn't of these energies.", "sort": "in place of Al", "distance_from_the_boundary's_plane_A": 0.71, "segregation_energy_eV": {"r²SCAN": -0.23, "PBEsol": -0.22, "RPBE": -0.19}}, "by_coverage": [{"guests_per_nm2": 1.36, "guests'_spacing_along_their_rows_and_between_those_A": [8.4, 8.8], "doubts": ["Some of these results are doubtful; see the notes after them."], "results": {"r²SCAN": {"specific_resistance_fOhm_m2": 0.949, "conductance_per_fOhm_m2": 0.4999, "perfect_crystal's_ballistic_conductance_per_fOhm_m2": 0.951, "percent_of_channels_reflected": 47.5, "program's_estimate_of_the_k_sum's_error_in_the_conductance_percent": 0.8}, "PBEsol": {"specific_resistance_fOhm_m2": 0.904, "conductance_per_fOhm_m2": 0.5214, "perfect_crystal's_ballistic_conductance_per_fOhm_m2": 0.986, "percent_of_channels_reflected": 47.1, "program's_estimate_of_the_k_sum's_error_in_the_conductance_percent": 0.8}, "LAK": {"specific_resistance_fOhm_m2": 0.984, "conductance_per_fOhm_m2": 0.4861, "perfect_crystal's_ballistic_conductance_per_fOhm_m2": 0.932, "percent_of_channels_reflected": 47.8, "program's_estimate_of_the_k_sum's_error_in_the_conductance_percent": 0.8}}, "clean_boundary's_specific_resistance_fOhm_m2": {"r²SCAN": 0.914, "PBEsol": 0.867, "LAK": 0.948}, "added_resistance_fOhm_m2": {"r²SCAN": 0.035, "PBEsol": 0.037, "LAK": 0.036}, "added_as_percent_of_the_clean": {"r²SCAN": 4, "PBEsol": 4, "LAK": 4}, "agreement": "All 3 methods with a value have it raise the resistance, by 4%.", "in_r²SCAN": {"guest's_neighbours_within_1.25_times_its_shortest_bonds_A": {"Cu": [2.45, 2.55, 2.71, 2.75], "Al": [2.54, 2.69, 2.72, 2.78, 2.99, 3.06, 3.1]}, "widening_over_the_clean_boundary_A": -0.01, "grains'_slide_from_the_start_A": 0.05, "largest_change_in_a_distance_under_3.5_A_from_the_start_A": 0.02, "guest's_Bader_charge_e": -0.48}, "notes_on_the_results": {"doubts": ["In r²SCAN and PBEsol and LAK this cell or the clean one lacks the second, refined self-consistent run, so their difference is less sure."]}}, {"guests_per_nm2": 2.71, "guests'_spacing_along_their_rows_and_between_those_A": [4.9, 7.6], "doubts": ["Some of these results are doubtful; see the notes after them."], "results": {"r²SCAN": {"specific_resistance_fOhm_m2": 0.993, "conductance_per_fOhm_m2": 0.4891, "perfect_crystal's_ballistic_conductance_per_fOhm_m2": 0.951, "percent_of_channels_reflected": 48.6, "program's_estimate_of_the_k_sum's_error_in_the_conductance_percent": 0.7}, "PBEsol": {"specific_resistance_fOhm_m2": 0.947, "conductance_per_fOhm_m2": 0.5104, "perfect_crystal's_ballistic_conductance_per_fOhm_m2": 0.987, "percent_of_channels_reflected": 48.3, "program's_estimate_of_the_k_sum's_error_in_the_conductance_percent": 0.7}, "LAK": {"specific_resistance_fOhm_m2": 1.03, "conductance_per_fOhm_m2": 0.4765, "perfect_crystal's_ballistic_conductance_per_fOhm_m2": 0.933, "percent_of_channels_reflected": 48.9, "program's_estimate_of_the_k_sum's_error_in_the_conductance_percent": 0.8}}, "clean_boundary's_specific_resistance_fOhm_m2": {"r²SCAN": 0.914, "PBEsol": 0.867, "LAK": 0.948}, "added_resistance_fOhm_m2": {"r²SCAN": 0.079, "PBEsol": 0.08, "LAK": 0.079}, "added_as_percent_of_the_clean": {"r²SCAN": 9, "PBEsol": 9, "LAK": 8}, "agreement": "All 3 methods with a value have it raise the resistance, by 8% to 9%.", "in_r²SCAN": {"guest's_neighbours_within_1.25_times_its_shortest_bonds_A": {"Cu": [2.45, 2.56, 2.76, 2.79], "Al": [2.52, 2.69, 2.71, 2.81, 2.98, 3.02]}, "widening_over_the_clean_boundary_A": -0.02, "grains'_slide_from_the_start_A": 0.16, "largest_change_in_a_distance_under_3.5_A_from_the_start_A": 0.08, "guest's_Bader_charge_e": -0.51}, "notes_on_the_results": {"doubts": ["In r²SCAN and PBEsol and LAK this cell or the clean one lacks the second, refined self-consistent run, so their difference is less sure."]}}], "the_boundary": {"about": "In r²SCAN, for the clean boundary in the periodic bicrystal. A bond joins unlike atoms within 3.2 Å. An atom is disturbed if its neighbours lie, as a root mean square, over a tenth of the shortest bond from their places in either grain.", "lattice_constants_A": [6.001, 6.001, 4.8], "energy_J_m2": 0.283, "excess_volume_A3_per_A2": 0.0, "repeat's_area_A2": 36.9, "the_boundary's_plane_is": "no mirror or glide plane", "disturbed_atoms_per_nm2": 35.2, "net_bonds_missing_per_nm2": 2.7, "shortest_distances_A": {"bicrystal": {"Al–Al": 2.63, "Al–Cu": 2.45, "Cu–Cu": 2.38}, "bulk": {"Al–Al": 2.7, "Al–Cu": 2.56, "Cu–Cu": 2.4}}}, "structure_at_2.71_guests_per_nm2": {"guest's_place_among_the_atoms_between_counted_from_0": 22, "repeat_in_the_plane_A": [[7.6847, 0.0, 0.0], [0.8445, 4.8015, 0.0]], "lower_crystal": {"fills_the_heights_below_A": 4.837, "vectors_A": [[0.8445, 4.8015, 0.0], [-7.6847, 0.0, 0.0], [-3.8423, -1.8753, 2.3425]], "atoms_A": [["Cu", 8.482, 4.689, 6.594], ["Cu", 6.983, 6.152, 7.765], ["Al", 12.321, 5.289, 8.298], ["Al", 6.986, 3.676, 8.403], ["Al", 9.977, 3.145, 7.978], ["Al", 9.329, 5.82, 8.724]]}, "atoms_between_A": [["Cu", 2.303, 3.23, 5.421], ["Al", 5.3, 0.228, 5.633], ["Al", 7.645, 2.359, 5.948], ["Al", 2.308, 0.753, 6.067], ["Al", 4.651, 2.898, 6.381], ["Cu", 8.493, 4.686, 6.602], ["Cu", 6.148, 1.358, 7.762], ["Al", 2.302, 3.136, 7.985], ["Al", 3.799, 0.487, 8.313], ["Al", 6.978, 3.683, 8.383], ["Al", 0.816, 1.001, 8.729], ["Cu", 4.637, 2.818, 8.927], ["Cu", 3.156, 4.254, 10.144], ["Al", 6.139, 1.297, 10.299], ["Al", 0.817, 3.388, 10.593], ["Al", 3.193, 1.775, 10.799], ["Al", 5.479, 3.979, 11.069], ["Cu", 0.798, 0.902, 11.274], ["Cu", 6.981, 2.467, 12.334], ["Al", 3.11, 4.08, 12.715], ["Al", 7.916, 4.728, 13.098], ["Al", 4.759, 1.667, 13.097], ["Zn", 1.585, 1.927, 13.353], ["Cu", 5.47, 4.038, 13.638], ["Cu", 6.985, 2.515, 14.782], ["Al", 3.189, 0.658, 15.101], ["Al", 1.661, 3.416, 15.388], ["Al", 6.088, 0.178, 15.615], ["Al", 4.693, 2.817, 15.793], ["Cu", 0.822, 1.057, 15.895], ["Cu", 3.149, 4.354, 17.131], ["Al", 7.017, 2.57, 17.341], ["Al", 4.62, 0.436, 17.778], ["Al", 2.313, 2.031, 17.787], ["Al", 0.837, 4.728, 18.099], ["Cu", 4.671, 2.906, 18.33], ["Cu", 6.184, 1.449, 19.497], ["Al", 3.182, 4.448, 19.702], ["Al", 0.839, 2.3, 20.024], ["Al", 6.171, 3.914, 20.155], ["Al", 3.833, 1.771, 20.454], ["Cu", 0.84, 4.775, 20.653], ["Cu", 2.337, 3.31, 21.828], ["Al", 6.187, 1.517, 22.049], ["Al", 4.68, 4.18, 22.382], ["Al", 1.495, 0.982, 22.477], ["Al", 7.681, 3.65, 22.798], ["Cu", 3.839, 1.855, 23.014]], "upper_crystal": {"fills_the_heights_above_A": 23.597, "vectors_A": [[-0.8445, -4.8015, 0.0], [7.6847, 0.0, 0.0], [3.8423, 1.8753, 2.3425]], "atoms_A": [["Cu", -0.005, -0.024, 20.669], ["Cu", 1.494, -1.487, 21.84], ["Al", -3.844, -0.624, 22.374], ["Al", 1.491, 0.989, 22.478], ["Al", -1.501, 1.52, 22.053], ["Al", -0.852, -1.155, 22.799]]}}, "notes_on_the_results": {"doubts": ["Its disturbed atoms lie in separate layers, or spread over more than 9 Å, so it may include a fault beside the named boundary, and its values are those of the whole."]}, "run_times": ["r²SCAN relaxation between two leads, in our DFT code (84 atoms): 11 s on one H200.", "r²SCAN relaxation of a bicrystal and its third vector, in our DFT code, 2 runs (144 atoms): 92 to 108 s each on 32 vCPUs (AMD EPYC 9755, Intel Xeon).", "r²SCAN relaxation between two leads, in our DFT code, 2 runs (84 to 168 atoms): 50 to 144 s each on 32 vCPUs (AMD EPYC).", "r²SCAN transmission in our DFT code, 3 runs (120 to 240 atoms): 1,129 to 3,638 s each on 32 vCPUs (AMD EPYC, Intel Xeon).", "PBEsol transmission in our DFT code, 3 runs (120 to 240 atoms): 1,708 to 3,988 s each on 32 vCPUs (AMD EPYC, Intel Xeon).", "LAK transmission in our DFT code, 3 runs (120 to 240 atoms): 1,526 to 8,474 s each on 32 vCPUs (AMD EPYC, Intel Xeon).", "r²SCAN relaxation of a bicrystal and its third vector, in our DFT code, 2 runs (72 atoms): 87 to 129 s each on 16 vCPUs (Intel Xeon, Intel Xeon Platinum 8488C)."]}